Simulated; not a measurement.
{"formula": "Pd2ZrAl", "space_group": "Fm-3m", "property": "surface energy and work function", "of": {"face": "(1 1 0)", "termination": "Pd2ZrAl, with Pd2ZrAl at 2.27 Å beneath it as cut"}, "method": {"name": "r²SCAN on a slab", "program": "dft", "known_error": "In our r²SCAN tests, work functions were 0.2 eV too low on average and up to 0.7 (37 faces of 16 crystals), and five elements' mean surface energies within 21% of measurement; compounds' are untested."}, "notes": ["The surface stress is rough: in our test on one face of a metal, it went from 0.8 to 1.9 N/m with the mesh and the thickness.", "The cut breaks 13.7 Pd–Al (2.78 Å), 13.7 Pd–Pd (3.21 Å), 13.7 Pd–Zr (2.78 Å) and 13.7 Zr–Al (3.21 Å) bonds per nm², for the two new faces together.", "The slab is bare and stoichiometric. A learned potential (PET-OMat) chose its cut and starting positions, from which r²SCAN relaxed it. A reconstruction may have been missed, and no other thickness was tried.", "The remaining notes are on the crystal's structure and ground state.", "A real form can lie above another if it is made at high pressure or temperature. DFT can also misrank two forms, as r²SCAN puts rutile above anatase, and hcp Co above bcc."], "caution": "The crystal's structure or ground state is in some doubt; see the notes after the results.", "structure": {"cell": {"a": 6.423}, "sites": [["Pd", "8c", 0.25, 0.25, 0.25], ["Zr", "4a", 0, 0, 0], ["Al", "4b", 0.5, 0.5, 0.5]], "relaxed_in": "r²SCAN", "starting_structure": "a calculated one from the Materials Project", "slab": {"atoms": 28, "thickness_A": 15.9, "surface_cell": {"a": 4.54, "b": 6.42, "gamma": 90.0}}}, "values": {"surface_energy_J_per_m2": 1.5, "work_function_eV": 3.89, "tensile_surface_stress_averaged_over_directions_N_per_m": 3.5, "outer_atoms_move_out_from_slab_middle_A": {"Pd": -0.11, "Zr": 0.13, "Al": -0.1}}, "ground_state": {"method": "r²SCAN", "program": "dft", "energy_above_hull_meV_per_atom": 27, "magnetic_order": "none"}, "notes_on_the_results": {"notes": ["The remaining notes are on the crystal's structure and ground state.", "The crystal lies 27 meV per atom above another structure of this formula, one from OQMD in space group P6_3/mmc."]}, "run_times": {"this_property": ["The learned potential PET-OMat, first guess at the structure, which DFT may not use (4 atoms): 10 s on 4 vCPUs (Intel Xeon).", "The learned potential PET-OMat, screening and relaxations of candidate slabs, 3 runs (at most 112 atoms): from 30 s (1 face) to 1.9 min (8 faces) on 16 vCPUs (Intel Xeon), summing to 3.0 min.", "r²SCAN relaxation in a fixed cell, 5 runs (cell with vacuum): from 16 s (20 atoms, 64 k-points, 5 steps) to 81 s (40 atoms, 32 k-points, 9 steps) on 16 vCPUs (AMD EPYC), summing to 3.3 min.", "r²SCAN single point, 4 runs (cell with vacuum): from 20 s (20 atoms, 144 k-points) to 57 s (40 atoms, 72 k-points) on 16 vCPUs (AMD EPYC), summing to 2.7 min.", "r²SCAN single point, 6 runs: from 30 s (4 atoms, 2,592 k-points) to 1.8 min (8 atoms, 1,512 k-points) on 4 vCPUs (AMD EPYC), summing to 6.0 min.", "Together these used 2.8 vCPU-hours.", "These runs were for 5 cuts of its faces together."]}}